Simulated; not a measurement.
{"formula": "BiCu3S3", "space_group": "P2_12_12_1", "property": "point defect", "of": {"defect": "interstitial S"}, "method": {"name": "HSE06 supercell at one k-point, with the atoms held where r²SCAN left them after a search in PBEsol, and corrected for its size", "program": "VASP 6.6.1, with our DFT code for the band gap and the permittivities, and pydefect 0.10.1 for the correction"}, "notes": ["Charges from 0 to −2 were calculated, in a supercell of 56 atoms whose images lie 10.2 Å apart. There, at one mean-value k-point, away from Γ, VASP relaxed nine defect structures with PBEsol, and then, with r²SCAN, the best at each charge that the defect held. A relaxation stops, often at its first step in the second functional, once it is predicted to gain under 4 meV more in the first or 8 meV in the second, and that gain is counted. One that runs out of steps may have up to 50 meV left. The size correction (after Kumagai and Oba) uses a static permittivity of 12.9 to 15.9 by axis.", "Only its likeliest places were calculated, so a lower one may have been missed. Only the nearest neighbours are listed, so longer bonds may be left out.", "The remaining notes are on the crystal's structure and ground state.", "r²SCAN puts Cu's and Ag's filled d levels too high, so such a compound's gap is typically 0.6 to 1.1 eV too narrow, and can close.", "With spin–orbit coupling a gap in r²SCAN is usually too narrow, so it needn't be nearer the real one than the gap without."], "caution": "Some of these results are doubtful; see the notes after them.", "values": {"host_band_gap_eV": 1.71, "stable_charges": [0, -2], "further_charges_may_be_stable": true, "transition_levels": [{"charges": "0/-2", "above_valence_band_eV": 1.34, "below_conduction_band_eV": 0.37}]}, "structure": {"cell": {"a": 6.659, "b": 7.73, "c": 10.46}, "sites": [["Bi", "4a", 0.1232, 0.1961, 0.263], ["Cu", "4a", 0.0256, 0.5599, 0.5417], ["Cu", "4a", 0.0645, 0.1734, 0.5962], ["Cu", "4a", 0.1282, 0.3637, 0.9145], ["S", "4a", 0.0932, 0.8088, 0.4271], ["S", "4a", 0.1019, 0.8271, 0.0585], ["S", "4a", 0.118, 0.5514, 0.7491]], "relaxed_in": "r²SCAN", "starting_structure": "a measured one from the Crystallography Open Database"}, "ground_state": {"method": "r²SCAN", "program": "our DFT code", "energy_above_hull_meV_per_atom": 12, "magnetic_order": "none"}, "notes_on_the_results": {"notes": ["VASP then ran HSE06 on three of the defect's structures and on the perfect cell, with the atoms held. Those are the states that were stable in r²SCAN or might become so, and the hybrid hasn't tested any other charge. The valence-band top is the perfect cell's highest level, moved by r²SCAN's step from its k-point to the true top, and the gap of 1.7 eV is HSE06's by our DFT code. These values leave out spin–orbit coupling, which narrows the ground state's gap by 0.38 eV.", "As the Fermi level rises through the gap, the defect's charge goes from 0 to −2. (0/−2) lies 1.34 eV above the valence-band top and 0.37 eV below the conduction-band bottom. It takes more than one electron at once (negative U), and there the charge −1 lies 0.35 eV higher. No positive state was found to be stable in the gap.", "Counting from the valence-band top, the study from r²SCAN's energies, in the same gap, has (0/−1) at 1.29 eV; (−1/−2) at 1.34 eV. Not all of that study's levels are settled.", "At a charge of −2, it has 4 Cu at 2.36 to 2.45 Å and 2 Bi at 2.61 to 2.78 Å, and 3 S atoms have moved 0.8 Å away from it. At a charge of 0, it has 1 S at 2.05 Å and 1 Cu at 2.38 Å, and one S atom has moved 0.8 Å away from it.", "At a charge of 0 and −2 at least one starting structure didn't settle, or rearranged the whole cell, and is left out. No run was made at a positive charge, since the search stops where PBEsol shows no level of the defect's own for more holes, so such a state isn't ruled out.", "The remaining notes are on the crystal's structure and ground state.", "The ground state's band edges weren't searched for again with spin–orbit coupling, so its gap with that may be too wide."], "on_the_method": {"known_error": "This sort of defect wasn't checked systematically, but donors' levels deeper than 0.1 eV were 0.3 eV from measured ones on average, and anion vacancies' 0.5 eV."}}, "run_times": {"this_property": ["Our DFT code, r²SCAN single point (28 atoms, 24 k-points): 42 s on 4 vCPUs (AMD EPYC).", "Our DFT code, HSE06 single point with band energies (28 atoms, 36 k-points, bands at 4 k-points): 11 min on 32 vCPUs (Intel Xeon).", "Our DFT code, r²SCAN single point with band energies (28 atoms, 54 k-points, bands at 4 k-points): 18 s on 16 vCPUs (Intel Xeon).", "Our DFT code, r²SCAN DFPT Γ-point phonons, permittivity and Born charges with their ground state (28 atoms, 54 k-points, further k-points of its own for the field's response): 6.0 min on 16 vCPUs (AMD EPYC).", "pydefect, finite-size charge corrections, 8 runs: 2 to 3 s each on 4 vCPUs (AMD EPYC), summing to 19 s.", "Its runs, timed or not, include those on the perfect crystal, and the semilocal search for the defect's structures."]}}